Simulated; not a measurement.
{"material": "amorphous SiO₂/largely crystalline HfO₂ with an oxide layer of 75% Y and 25% Lu", "family": "dipole layers between amorphous silica and largely crystalline hafnia", "design": {"dopant": "Y", "codopant": "Lu", "share": 25}, "added_cations_1e14_per_cm2": {"Lu": 1.81, "Y": 5.44}, "method": "Learned potentials made this structure. NEP89 quenched the two films, and PET-MAD relaxed them, and then, with every mass set to 25 u, melted the middle of the stack at 5000 K, held it at 3200 K for 4.5 ps, cooled it to 1400 K in 9 ps and then to 100 K, and relaxed it. r²SCAN at 500 eV (PAW, Γ point, dipole correction) then relaxed it for up to 12 steps, towards 0.12 eV/Å. Atoms tagged 0 stayed where the potentials put them, and those tagged 2 moved as one body. The undoped stacks' and crystalline oxides' values were calculated beforehand in the DFT code, with the same PAW files. A threshold shift is the vacuum step of a blank, which is the same stack with a layer of HfO₂, less this stack's.", "check_against_measurements": "This method missed its check: for six elements, differences between mean shifts were 0.32 V off, where 0.25 was allowed and predicting no change gives 0.44. That supports a large change's direction, and not its size. The other quantities are unchecked. No measured shift was compared for Lu. Measured with Y alone, in other stacks: −0.14 V for 0.1 nm of its oxide, and −0.22 V for 0.7 nm (Zheng et al., IEEE Transactions on Electron Devices, 2022).", "limits": "There is no silicon channel, gate metal or fixed charge, and the layer was put at the interface by hand. The potentials have no explicit long-range electrostatics. PET-MAD's energies favour large dipoles more than r²SCAN's do, so it probably exaggerates differences between layers. The slab's free faces can set its gap. The melt's height is fixed by an assumed volume for each oxide, which the added thickness mostly repeats.", "note": "This is one small glass. Its step scatters from glass to glass by 0.6 to 1.2 V, depending on the layer, so only the mean of many is a prediction. A state's shares are as the DFT code divides it among the atoms, and another division would give other shares.", "zero_of_the_shifts": "The blank only adds HfO₂ to HfO₂, which should shift nothing, yet its vacuum step lies 0.26 ± 0.05 V from that of the stack with no layer, for an unknown cause. So the zero of these shifts is unsure by about that much, and those from the blank were mostly more negative than the measured ones.", "threshold_shift_of_all_cells_V": {"mean": -0.288, "standard_error": 0.077, "cells": 128, "mean_from_the_stack_with_no_layer": -0.024}, "r2SCAN": {"vacuum_step_hafnia_less_silica_eV": -2.286, "slab_gap_eV": 3.733, "highest_filled_state_shares": {"Si": 0.03, "O": 0.96, "Hf": 0.0, "Y": 0.01, "Lu": 0.0}, "lowest_empty_state_shares": {"Si": 0.0, "O": 0.38, "Hf": 0.62, "Y": 0.0, "Lu": 0.0}, "threshold_shift_V": 0.353, "largest_force_left_eV_per_angstrom": 0.167, "dopants": {"Lu": {"effective_coordination_number": 5.88, "oxygen_bond_angstrom": 2.219, "share_of_its_oxygens_on_Si": 0.25, "share_of_its_oxygens_on_Hf": 0.67}, "Y": {"effective_coordination_number": 5.23, "oxygen_bond_angstrom": 2.276, "share_of_its_oxygens_on_Si": 0.58, "share_of_its_oxygens_on_Hf": 0.46}}, "Si_O_Si_bridges": 40, "oxygens_on_one_Si": 16, "O_O_bonds": 0}, "structure_from_the_learned_potentials": {"cell_angstrom": [10.5, 10.5, 29.0], "elements": "Si O O O O Si Si O O O Si O Si O O Si Si O Si Si O O O O O O O Si O O Si O O O O O O O Si O Si Si O O Si O Si O O O O Si O O O O Si O O O Si O O Si O O Si O O Si Si Si O Hf Hf O O O O O O O O Hf O Hf O O O O O Hf O Hf O Hf O O O O O Hf Hf O O Hf Hf O O O O O Hf Hf O O O O Hf Hf O O O O Hf Hf O O O O Hf Hf O O Hf Hf O Hf Hf O O O Hf O Y Y O Lu O Y O O O O Y O O Y Y Lu O O O O", "tags": "00000101101101110010101010110010110000110110010101101101111000011010010022122212111111222121212112212111221211122211112212211211122222211221221111111111111111111111", "positions_angstrom": [[2.89, 8.423, 5.68], [7.888, 6.806, 6.029], [8.286, 2.009, 7.007], [9.665, 8.575, 5.532], [4.387, 8.602, 5.105], [3.464, 1.406, 15.125], [6.776, 9.222, 8.562], [4.158, 3.378, 9.693], [8.017, 3.078, 13.992], [8.072, 8.752, 7.698], [0.588, 8.423, 10.713], [0.056, 3.919, 12.863], [1.938, 3.24, 6.747], [7.143, 10.494, 9.502], [6.123, 3.162, 15.772], [0.286, 3.656, 11.302], [1.843, 8.073, 8.222], [3.144, 2.26, 6.268], [9.236, 5.985, 9.782], [1.388, 6.0, 6.222], [6.102, 2.013, 10.497], [4.971, 0.527, 5.515], [2.649, 2.677, 15.821], [1.742, 9.541, 5.323], [7.255, 5.439, 15.212], [8.966, 5.626, 8.217], [9.943, 4.672, 10.397], [7.506, 3.884, 15.328], [0.643, 9.047, 7.68], [0.4, 2.81, 6.443], [0.525, 1.045, 9.934], [2.182, 4.626, 5.984], [6.072, 7.594, 12.23], [0.111, 9.13, 18.076], [7.006, 9.18, 5.27], [5.868, 2.868, 5.959], [1.496, 6.551, 7.754], [10.315, 5.756, 5.925], [5.586, 8.998, 12.92], [6.37, 8.063, 9.617], [8.16, 8.385, 6.104], [6.727, 0.576, 10.973], [5.554, 10.204, 11.769], [10.125, 0.452, 6.052], [8.85, 5.644, 6.593], [2.121, 1.43, 9.852], [0.329, 9.528, 6.142], [3.529, 6.609, 18.087], [4.987, 1.571, 8.019], [10.374, 2.092, 11.005], [6.651, 9.655, 14.059], [9.874, 1.693, 7.024], [1.974, 8.278, 9.816], [8.218, 8.744, 11.487], [2.157, 7.042, 5.245], [7.871, 6.227, 10.638], [7.163, 7.651, 10.998], [1.864, 3.812, 10.931], [10.152, 7.321, 9.94], [5.635, 9.435, 7.435], [4.702, 1.822, 6.426], [6.578, 3.609, 8.321], [3.113, 8.473, 7.297], [2.259, 4.269, 16.08], [7.759, 0.924, 12.167], [1.97, 3.516, 8.332], [2.591, 3.014, 9.73], [10.328, 1.296, 8.509], [8.047, 4.34, 6.129], [5.503, 2.653, 9.144], [7.188, 3.207, 6.851], [5.518, 9.542, 5.822], [3.474, 2.138, 22.067], [10.473, 0.668, 23.46], [1.765, 7.66, 18.469], [6.969, 2.138, 22.072], [5.218, 4.626, 23.837], [5.224, 7.067, 23.888], [5.217, 8.922, 20.253], [5.225, 9.875, 23.833], [7.754, 0.715, 16.77], [6.771, 6.279, 18.257], [7.064, 8.829, 18.351], [3.568, 10.497, 19.713], [10.135, 3.292, 18.949], [0.172, 5.014, 19.768], [10.47, 4.666, 21.88], [10.468, 7.389, 22.075], [10.478, 9.917, 21.876], [8.77, 0.756, 19.521], [1.726, 9.872, 23.831], [5.182, 7.672, 18.641], [3.47, 4.667, 21.882], [10.04, 3.005, 14.498], [10.471, 2.141, 22.074], [6.597, 4.748, 19.65], [0.525, 8.352, 12.297], [3.471, 7.387, 22.078], [8.719, 4.626, 23.836], [5.081, 6.163, 20.091], [6.975, 7.385, 22.069], [1.546, 2.383, 18.513], [8.583, 7.238, 18.634], [4.93, 4.338, 18.038], [1.725, 1.814, 23.884], [3.474, 0.668, 23.459], [3.532, 4.904, 19.575], [8.717, 7.07, 23.895], [4.228, 8.766, 13.712], [8.653, 5.551, 19.867], [0.02, 6.449, 18.229], [3.477, 9.912, 21.877], [6.972, 5.919, 23.464], [8.72, 3.256, 22.362], [5.089, 3.523, 20.33], [3.472, 9.16, 18.233], [10.278, 1.101, 14.358], [4.162, 1.794, 13.744], [6.97, 0.67, 23.463], [8.721, 8.506, 22.36], [1.584, 8.038, 16.268], [1.719, 4.622, 23.836], [8.725, 9.878, 23.828], [7.262, 3.092, 18.651], [8.782, 2.083, 17.822], [1.72, 8.503, 22.36], [8.815, 8.653, 20.229], [1.657, 8.769, 20.2], [0.742, 4.522, 15.489], [5.219, 1.819, 23.89], [5.22, 3.258, 22.362], [5.224, 8.504, 22.361], [1.715, 7.064, 23.89], [6.972, 9.915, 21.879], [10.466, 5.918, 23.466], [7.066, 10.154, 19.828], [1.845, 3.575, 20.218], [1.722, 3.256, 22.36], [3.468, 5.917, 23.467], [9.567, 8.944, 14.867], [8.719, 1.818, 23.889], [6.972, 4.663, 21.881], [10.482, 10.079, 19.785], [1.56, 0.82, 19.874], [6.259, 1.433, 13.99], [5.31, 5.6, 16.249], [4.73, 0.778, 16.013], [5.372, 2.217, 17.711], [8.649, 7.384, 16.68], [9.432, 9.907, 12.769], [8.835, 3.479, 16.254], [0.216, 1.378, 17.331], [3.331, 5.28, 15.498], [2.137, 4.244, 17.752], [10.36, 6.915, 15.556], [1.866, 6.139, 19.928], [2.368, 0.19, 15.235], [7.438, 9.094, 16.049], [3.62, 8.907, 15.714], [0.441, 10.198, 15.976], [5.429, 7.873, 16.494], [0.168, 10.062, 10.504], [5.521, 0.774, 19.397], [3.4, 1.628, 18.431]]}, "structure_after_r2SCAN": {"cell_angstrom": [10.5, 10.5, 29.0], "elements": "Si O O O O Si Si O O O Si O Si O O Si Si O Si Si O O O O O O O Si O O Si O O O O O O O Si O Si Si O O Si O Si O O O O Si O O O O Si O O O Si O O Si O O Si O O Si Si Si O Hf Hf O O O O O O O O Hf O Hf O O O O O Hf O Hf O Hf O O O O O Hf Hf O O Hf Hf O O O O O Hf Hf O O O O Hf Hf O O O O Hf Hf O O O O Hf Hf O O Hf Hf O Hf Hf O O O Hf O Y Y O Lu O Y O O O O Y O O Y Y Lu O O O O", "tags": "00000101101101110010101010110010110000110110010101101101111000011010010022122212111111222121212112212111221211122211112212211211122222211221221111111111111111111111", "positions_angstrom": [[2.89, 8.423, 5.68], [7.888, 6.806, 6.029], [8.286, 2.009, 7.007], [9.665, 8.575, 5.532], [4.387, 8.602, 5.105], [3.301, 1.64, 14.672], [6.776, 9.222, 8.562], [4.158, 3.431, 9.66], [8.229, 3.099, 13.696], [8.072, 8.752, 7.698], [0.617, 8.325, 10.747], [0.093, 4.05, 12.729], [1.938, 3.24, 6.747], [7.168, 10.547, 9.412], [6.251, 3.472, 15.367], [0.278, 3.607, 11.217], [1.843, 8.073, 8.222], [3.144, 2.26, 6.268], [9.234, 5.926, 9.778], [1.388, 6.0, 6.222], [6.067, 2.063, 10.468], [4.971, 0.527, 5.515], [2.224, 2.888, 15.121], [1.742, 9.541, 5.323], [7.474, 5.622, 14.641], [8.966, 5.626, 8.217], [9.878, 4.531, 10.278], [7.689, 4.07, 14.876], [0.643, 9.047, 7.68], [0.4, 2.81, 6.443], [0.597, 0.996, 9.882], [2.182, 4.626, 5.984], [6.144, 7.692, 12.216], [0.072, 9.306, 17.604], [7.006, 9.18, 5.27], [5.868, 2.868, 5.959], [1.496, 6.551, 7.754], [10.315, 5.756, 5.925], [5.352, 9.064, 12.638], [6.412, 8.068, 9.622], [8.16, 8.385, 6.104], [6.627, 0.59, 10.842], [5.418, 10.151, 11.409], [10.125, 0.452, 6.052], [8.85, 5.644, 6.593], [2.176, 1.403, 9.799], [0.329, 9.528, 6.142], [3.43, 6.788, 17.577], [4.987, 1.571, 8.019], [10.416, 1.993, 11.011], [6.092, 9.877, 13.899], [9.874, 1.693, 7.024], [1.99, 8.227, 9.829], [8.322, 8.793, 11.397], [2.157, 7.042, 5.245], [7.912, 6.236, 10.678], [7.239, 7.696, 10.993], [1.856, 3.772, 10.888], [10.211, 7.212, 9.975], [5.635, 9.435, 7.435], [4.702, 1.822, 6.426], [6.578, 3.609, 8.321], [3.113, 8.473, 7.297], [2.229, 4.528, 15.599], [7.596, 0.903, 12.095], [1.97, 3.516, 8.332], [2.615, 3.002, 9.7], [10.328, 1.296, 8.509], [8.047, 4.34, 6.129], [5.484, 2.687, 9.111], [7.188, 3.207, 6.851], [5.518, 9.542, 5.822], [3.421, 2.298, 21.573], [10.421, 0.827, 22.966], [1.67, 7.789, 17.989], [6.917, 2.297, 21.578], [5.166, 4.785, 23.343], [5.172, 7.226, 23.394], [5.167, 9.071, 19.746], [5.173, 10.034, 23.339], [7.569, 0.947, 16.385], [6.738, 6.438, 17.714], [7.007, 8.98, 17.835], [3.51, 10.643, 19.206], [10.09, 3.434, 18.552], [0.098, 5.191, 19.313], [10.418, 4.825, 21.386], [10.415, 7.549, 21.581], [10.426, 10.076, 21.382], [8.716, 0.901, 19.081], [1.674, 10.032, 23.337], [5.104, 7.822, 18.116], [3.418, 4.826, 21.388], [10.266, 3.119, 14.378], [10.419, 2.3, 21.58], [6.559, 4.965, 19.173], [0.481, 8.226, 12.347], [3.419, 7.546, 21.583], [8.667, 4.785, 23.342], [5.024, 6.359, 19.584], [6.923, 7.545, 21.575], [1.491, 2.542, 18.078], [8.552, 7.399, 18.067], [4.932, 4.564, 17.564], [1.673, 1.973, 23.39], [3.422, 0.827, 22.964], [3.483, 5.07, 19.069], [8.665, 7.229, 23.401], [3.905, 8.675, 13.152], [8.578, 5.735, 19.389], [-0.041, 6.634, 17.872], [3.425, 10.071, 21.383], [6.919, 6.079, 22.97], [8.667, 3.415, 21.868], [5.036, 3.7, 19.829], [3.411, 9.33, 17.714], [10.445, 1.243, 13.988], [4.025, 1.934, 13.274], [6.918, 0.829, 22.969], [8.669, 8.665, 21.866], [1.411, 8.157, 15.693], [1.667, 4.781, 23.342], [8.673, 10.038, 23.334], [7.249, 3.284, 18.277], [8.71, 2.244, 17.435], [1.668, 8.662, 21.866], [8.758, 8.804, 19.727], [1.602, 8.919, 19.712], [0.744, 4.996, 15.113], [5.167, 1.978, 23.396], [5.168, 3.417, 21.868], [5.172, 8.663, 21.867], [1.663, 7.224, 23.396], [6.92, 10.075, 21.385], [10.414, 6.077, 22.971], [7.001, 10.289, 19.328], [1.809, 3.744, 19.738], [1.67, 3.415, 21.866], [3.416, 6.077, 22.973], [9.374, 9.317, 14.431], [8.667, 1.978, 23.395], [6.92, 4.823, 21.387], [10.427, 10.23, 19.316], [1.499, 0.973, 19.403], [6.112, 1.686, 13.789], [5.467, 5.716, 15.719], [4.621, 1.388, 15.621], [5.348, 2.453, 17.351], [8.71, 7.584, 16.125], [9.47, 10.291, 12.443], [8.916, 3.7, 15.95], [0.143, 1.565, 16.859], [3.464, 5.341, 15.035], [2.176, 4.353, 17.26], [10.25, 7.204, 14.58], [1.83, 6.291, 19.46], [2.417, 0.282, 14.911], [7.352, 9.274, 15.593], [3.476, 8.831, 15.18], [0.425, 10.31, 15.583], [5.366, 7.977, 15.991], [0.279, 10.004, 10.49], [5.465, 0.932, 18.955], [3.343, 1.803, 17.982]]}, "run_times": ["melt and quench of 2 cells with the learned potential PET-MAD, 64 runs (164 atoms): 2,551 to 5,134 s each on 4 vCPUs (AMD EPYC, Intel Xeon).", "r²SCAN relaxation, 128 runs (164 atoms): 140 to 786 s each on 16 vCPUs (AMD EPYC, Intel Xeon).", "HSE06 single point, 4 runs (164 atoms): 558 to 772 s each on 16 vCPUs (AMD EPYC)."]}